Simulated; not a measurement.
{"what": "Modifying a surface, as before an etch: added F, on bare β-Mo₂N(001)", "coverage": "12 F atoms in the cell, which is 8.3 per nm², or 3/2 for each (1×1) cell of the unreconstructed face", "series": "The coverage changes, through 1, 4, 8, 12, 16, 24 and 32 in the cell.", "method": "Plane-wave PAW DFT in our DFT code, with a smooth cutoff centred on 570 eV, a Γ-centred 3×3 mesh, a dipole correction, and Gaussian smearing of 0.2 eV, extrapolated to zero. Slabs and gases were relaxed in r²SCAN+rVV10. RPBE and rev-vdW-DF2 are single points on the r²SCAN+rVV10 structures and lattice, and of those only rev-vdW-DF2 has dispersion. The cell keeps the untreated lattice, so a modified layer can be strained. Energies have no zero-point, thermal or spin–orbit terms, and none is a barrier. Each slab's energy had a search for lower electronic states, spin-polarised ones included. Each gas is the lowest of a few shapes, in each functional's own lowest spin, which needn't be the measured ground state.", "starting_surface": "Mo₆₄N₃₂, over 144.3 Å². The slab was cut from the bulk crystal, with 4 atomic layers. The lowest 2 are held at the bulk's places. The best arrangements from annealing with the learned potential PET-MAD-S were at most 0.01 eV lower in DFT. In r²SCAN+rVV10 this slab is slightly lower with weak magnetic moments, which may be an artefact of the functional.", "search": "Basin hopping with short anneals, on the learned potentials PET-MAD-XS and PET-MAD-S (1.6), which have no spin, tried 15,713 structures, with the added atoms on the surface, in its bonds and beneath it. The surface's own atoms could move, but none was added or lost. A structure didn't count if a molecule had come off, if two like added atoms had bonded, if one lay among the held atoms, or if it stood over 6 Å above the starting top. DFT calculated 8 of them and relaxed 7, with PET-MAD-S choosing the optimiser's steps. 8 others went uncalculated, for want of time. The lowest in this cell needn't be the real surface's form, nor one that it can reach.", "known_errors": "This surface's values haven't been checked against measurements. On elemental metals, r²SCAN+rVV10 overbound 14 measured adatoms by a mean 12% of their bonds (0.41 eV), and RPBE erred by 5%. Against nine measured enthalpies of reactions among main-group gases, the bare electronic energies were off by a mean 2% (0.16 eV) in r²SCAN+rVV10, 8% in RPBE, 5% in rev-vdW-DF2 and 2% in HSE06. Against four of tungsten's fluorides, which also lack spin–orbit coupling, r²SCAN+rVV10 overbound by a mean 7% (0.9 eV). Removal energies haven't been checked against measurements, and aren't etch rates. They can jump by several eV between coverages, with how well the hole heals. Of about 1,600 whose remaining atoms another calculation also reached, a fifth were over 10% lower with the rest in its lowest known form. RPBE's removal energies can be far below the others'. In one test each on Si, TiN and HfO₂, relaxing the slabs in RPBE at its own volume raised them by 1, 5 and 19% (up to 0.65 eV), which closed under a fifth of that difference. A second search, twice as hard and from another seed, ended over 0.05 eV a cell above or below the first in 3 of 78 plain overlayers, and in 33 of 76 rebuilt layers. Those 33 differed by a median 3% of the mean reaction energy (0.04 eV), and four by over 10%. On the same structures and one k-point, VASP differed from our DFT code by a mean 0.7% in both 173 reaction energies (0.01 eV) and 100 removal energies (0.03 eV).", "doubts": ["Some of these results are doubtful; see the notes after them."], "lowest_structure_in_r²SCAN+rVV10": "The added atoms lie on the surface, and break none of its back bonds.", "reaction_energies_eV (negative is downhill)": [{"reaction": "1/2 F₂(g) → F(surface)", "mean_from_the_starting_surface": {"r²SCAN+rVV10": -4.14, "RPBE": -3.52, "rev-vdW-DF2": -3.87}, "methods_on_its_sign": "they agree", "mean_from_8_to_12_in_the_cell": {"r²SCAN+rVV10": -4.01, "RPBE": -3.36, "rev-vdW-DF2": -3.74}}, {"reaction": "F(g) → F(surface)", "mean_from_the_starting_surface": {"r²SCAN+rVV10": -5.0, "RPBE": -4.5, "rev-vdW-DF2": -5.04}, "methods_on_its_sign": "they agree"}, {"reaction": "HF(g) → F(surface) + 1/2 H₂(g)", "mean_from_the_starting_surface": {"r²SCAN+rVV10": -1.33, "RPBE": -0.82, "rev-vdW-DF2": -1.15}, "methods_on_its_sign": "they agree"}], "taking_off_an_atom": {"about": "The energy to take one atom of the surface into the gas, alone or with ligands from within 5 Å. PET-MAD-S ranked up to 12 unlike atoms that have enough within that reach, mostly with only their own and the nearest others, and DFT relaxed what the easiest of those left behind. That had no further search, so each value is an upper bound on its reaction's energy in this cell. A lone atom was taken from a modified site. Bonds and moves are net changes, since a like atom can drop into the hole. Only these products were tried.", "from_this_surface": [{"leaves_as": "MoF(g)", "its_unpaired_electrons_in_r²SCAN+rVV10": 5, "energy_eV": {"r²SCAN+rVV10": 6.66, "RPBE": 5.6, "rev-vdW-DF2": 7.2}, "methods_on_the_sign": "they agree", "bonds_cut": {"Mo–N": 3}, "its_ligands": "It had 1 of its 1 ligand already.", "atoms_tried": 12, "largest_move_of_the_rest_Å": 0.21, "doubts": ["Some of these results are doubtful; see the notes after them."], "notes_on_the_results": {"doubts": ["It's magnetic in r²SCAN+rVV10 (7.8 μB over all atoms) but hardly or not at all in RPBE, so that may be r²SCAN's known excess of magnetism."]}}, {"leaves_as": "MoF₆(g)", "its_unpaired_electrons_in_r²SCAN+rVV10": 0, "energy_eV": {"r²SCAN+rVV10": 7.3, "RPBE": 4.58, "rev-vdW-DF2": 6.5}, "methods_on_the_sign": "they agree", "bonds_cut": {"Mo–N": 3, "Mo–F": 8}, "net_bonds_gained_by_the_rest": {"Mo–F": 1}, "its_ligands": "It had 1 of its 6 ligands, and took 5 from other atoms.", "atoms_tried": 12, "largest_move_of_the_rest_Å": 1.47, "doubts": ["Some of these results are doubtful; see the notes after them."], "notes_on_the_results": {"doubts": ["It's magnetic in r²SCAN+rVV10 (7.7 μB over all atoms) but hardly or not at all in RPBE, so that may be r²SCAN's known excess of magnetism."]}}, {"leaves_as": "NF₃(g)", "its_unpaired_electrons_in_r²SCAN+rVV10": 0, "energy_eV": {"r²SCAN+rVV10": 11.0, "RPBE": 8.77, "rev-vdW-DF2": 10.41}, "methods_on_the_sign": "they agree", "bonds_cut": {"Mo–N": 6, "Mo–F": 5}, "its_ligands": "It had none of its 3 ligands, and took 3 from other atoms.", "atoms_tried": 9, "largest_move_of_the_rest_Å": 0.43, "doubts": ["Some of these results are doubtful; see the notes after them."], "notes_on_the_results": {"doubts": ["It's magnetic in r²SCAN+rVV10 (8.4 μB over all atoms) but hardly or not at all in RPBE, so that may be r²SCAN's known excess of magnetism."]}}], "from_the_starting_surface": [{"leaves_as": "Mo(g)", "its_unpaired_electrons_in_r²SCAN+rVV10": 6, "energy_eV": {"r²SCAN+rVV10": 6.78, "RPBE": 6.46, "rev-vdW-DF2": 7.76}, "methods_on_the_sign": "they agree", "bonds_cut": {"Mo–N": 3}, "atoms_tried": 3, "largest_move_of_the_rest_Å": 0.22, "doubts": ["Some of these results are doubtful; see the notes after them."], "notes_on_the_results": {"doubts": ["It's magnetic in r²SCAN+rVV10 (8.7 μB over all atoms) but hardly or not at all in RPBE, so that may be r²SCAN's known excess of magnetism.", "In r²SCAN+rVV10 the program warned of: unconfirmed state.", "In RPBE the program warned of: unconfirmed state.", "In rev-vdW-DF2 the program warned of: unconfirmed state."]}}]}, "the_modified_layer": {"about": "All in r²SCAN+rVV10, as means over each group. For the surface's own atoms, two numbers are the values before and after the modification. Bonds are judged by distance. A back bond joins two of the starting surface's atoms, other than H and terminal groups, and counts as broken once it's 25% longer or another atom has gone into it. ICOHP (more negative for a stronger covalent bond, and not a bond energy) and the bond order ICOBI come from our DFT code's own, still provisional projection, and compare only between bonds of the same elements. Bader's charges are left out where their basins are in doubt. Löwdin's depend on the projection, and show only trends.", "added_atoms": [{"atoms": "6 F, bonded to 2 Mo", "height_over_those_Å": 1.56, "Bader_charge_e": -0.69, "Löwdin_charge_e": -0.48, "F–Mo": {"length_Å": 2.128, "ICOHP_eV": -2.61, "ICOBI": 0.31}}, {"atoms": "6 F, bonded to 1 Mo", "height_over_those_Å": 1.85, "Bader_charge_e": -0.6, "Löwdin_charge_e": -0.4, "F–Mo": {"length_Å": 1.86, "ICOHP_eV": -6.06, "ICOBI": 0.72}}], "lowest_and_highest_added_atom_over_the_starting_top_Å": [1.24, 1.65], "mean_distance_to_the_nearest_like_added_atom_Å": {"F": 2.94}, "the_surface's_atoms": [{"atoms": "12 Mo, bonded to 1 F of the added atoms", "rise_Å": 0.03, "Bader_charge_e": [0.75, 1.18], "change_of_Löwdin_charge_e": 0.31, "back_bonds_an_atom": {"before": 3.6, "kept": 3.6}, "kept_back_bonds": {"to": "Mo, N", "length_Å": [2.311, 2.325], "ICOHP_eV": [-3.28, -3.16], "ICOBI": [0.594, 0.553]}}, {"atoms": "3 Mo, bonded to 2 F of the added atoms", "rise_Å": 0.09, "Bader_charge_e": [0.94, 1.48], "change_of_Löwdin_charge_e": 0.4, "back_bonds_an_atom": {"before": 3.0, "kept": 3.0}, "kept_back_bonds": {"to": "N", "length_Å": [2.093, 2.113], "ICOHP_eV": [-4.01, -3.71], "ICOBI": [0.603, 0.515]}}], "broken_back_bonds_in_the_cell": 0, "the_cell's_net_and_summed_absolute_moments_μB": {"before": [2.09, 7.2], "after": [-0.22, 7.8], "note": "7.3 of that last sum lies on the held atoms at the slab's back, and not in the modified layer."}}, "levels_eV": {"work_function_before_and_after": {"r²SCAN+rVV10": [3.79, 6.52], "RPBE": [3.61, 6.21], "rev-vdW-DF2": [4.12, 6.59]}, "its_change": {"r²SCAN+rVV10": 2.74, "RPBE": 2.6, "rev-vdW-DF2": 2.47}}, "other_structures": {"others_that_r²SCAN+rVV10_relaxed_to_within_0.01_to_0.2_eV_a_cell": 1, "some_with_other_sites_or_bonds (which needn't be the next lowest)": [{"r²SCAN+rVV10_energy_above_this_one_eV_a_cell": 0.08, "added_atoms": "8 F bonded to 2 Mo; 4 F bonded to 1 Mo. Broken bonds of the surface's own: 0."}, {"r²SCAN+rVV10_energy_above_this_one_eV_a_cell": 0.65, "added_atoms": "8 F bonded to 2 Mo; 4 F bonded to 1 Mo. Broken bonds of the surface's own: 3. New ones: 4."}]}, "structure": {"about": "Relaxed in r²SCAN+rVV10, in Cartesian Å, and without its 48 deepest atoms.", "cell": [[12.014, 0.0, 0.0], [0.0, 12.014, 0.0], [0.0, 0.0, 26.0]], "added": ["F 4.56 4.84 10.01", "F 7.57 1.59 10.00", "F 1.72 7.49 10.00", "F 4.45 10.38 9.98", "F 10.49 4.36 9.98", "F 7.54 4.56 9.83", "F 3.12 1.02 9.62", "F 7.07 9.12 9.61", "F 1.02 3.11 9.61", "F 10.08 0.14 9.61", "F 0.17 10.07 9.61", "F 9.16 7.08 9.60"], "others": ["N 0.02 6.03 8.30", "N 6.03 0.01 8.30", "N 3.22 3.22 8.24", "N 0.27 0.26 8.21", "N 9.27 9.27 8.19", "Mo 10.80 10.79 8.16", "Mo 4.59 4.66 8.16", "Mo 7.49 1.49 8.15", "Mo 1.75 1.74 8.15", "Mo 7.77 7.77 8.15", "Mo 10.58 4.55 8.15", "Mo 1.51 7.45 8.14", "Mo 4.58 10.56 8.14", "N 6.13 6.18 8.08", "N 3.01 9.03 8.05", "N 9.04 2.99 8.04", "Mo 4.41 1.44 7.97", "Mo 1.43 4.40 7.97", "Mo 7.49 4.53 7.96", "Mo 7.49 10.43 7.96", "Mo 10.42 7.49 7.96", "Mo 10.47 1.41 7.94", "Mo 1.41 10.46 7.93", "Mo 4.52 7.51 7.89", "Mo 6.03 3.04 6.31", "Mo 3.05 6.04 6.30", "Mo 9.02 0.04 6.27", "Mo 9.03 5.98 6.27", "Mo 5.98 9.04 6.27", "Mo 0.04 9.01 6.27", "Mo 0.01 3.05 6.27", "Mo 3.06 0.01 6.27", "Mo 3.02 3.02 6.17", "Mo 12.01 12.00 6.17", "Mo 0.02 6.02 6.17", "Mo 8.99 8.99 6.16", "Mo 6.02 0.02 6.16", "N 10.50 10.50 6.14", "N 7.49 7.49 6.13", "N 1.50 1.50 6.13", "N 10.52 4.51 6.04", "N 4.51 4.50 6.04", "N 1.52 7.51 6.04", "N 7.51 1.52 6.04", "N 4.51 10.52 6.04", "Mo 6.02 6.03 5.99", "Mo 3.01 9.01 5.98", "Mo 9.01 3.01 5.97"]}, "notes_on_the_results": {"doubts": ["It's magnetic in r²SCAN+rVV10 (7.8 μB over all atoms) but hardly or not at all in RPBE, so that may be r²SCAN's known excess of magnetism.", "Of the starting surface: It's magnetic in r²SCAN+rVV10 (7.2 μB over all atoms) but hardly or not at all in RPBE, so that may be r²SCAN's known excess of magnetism."]}, "run_times": ["r²SCAN+rVV10 relaxation of the starting surface in our DFT code, with other functionals' single points (96 atoms): 3,302 s on 32 vCPUs (AMD EPYC).", "r²SCAN+rVV10 relaxations of a gas in our DFT code, with other functionals' single points, 8 runs (1 to 7 atoms): 29 to 3,183 s each on 8 vCPUs (AMD EPYC, Intel Xeon).", "relaxations with the treatment undone, on the learned potential PET-MAD-S (1.6): 33 s on 32 vCPUs (Intel Xeon 6975P-C).", "r²SCAN+rVV10 relaxations of the surfaces that products leave behind, in our DFT code, with other functionals' single points (95 atoms): 12,346 s on 32 vCPUs (AMD EPYC).", "basin hopping on the learned potentials PET-MAD-XS and PET-MAD-S (1.6), 2 runs (108 atoms): 1,969 to 2,187 s each on 16 vCPUs (AMD EPYC).", "r²SCAN+rVV10 relaxations of a coverage's candidates in our DFT code, with other functionals' single points (108 atoms): 22,467 s on 32 vCPUs (AMD EPYC).", "r²SCAN+rVV10 relaxations of the surfaces that products leave behind, in our DFT code, with other functionals' single points (101 atoms): 10,496 s on 60 vCPUs (AMD EPYC).", "a look for atoms to remove, on the learned potential PET-MAD-S (1.6): 62 s on 32 vCPUs (AMD EPYC 9755)."]}